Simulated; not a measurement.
{"formula": "La12Si5Bi", "space_group": "Immm", "property": "magnetic moments under pressure", "method": {"name": "r²SCAN, from cells of slightly less and more volume with the shape and atoms relaxed, at 0 K", "program": "dft", "known_error": "In our tests of r²SCAN on three strongly magnetic metals, the net moment's fall with pressure was within 12% of the measured one in two of them, but three times too small in YFe₂, and in 29 crystals whose d ln m/d ln V was 1 or more, another meta-GGA found no magnetic order in half, and typically differed by a factor of two in the rest."}, "notes": ["The values leave out spin–orbit coupling."], "caution": "The crystal's structure or ground state is in some doubt; see the notes after the results.", "structure": {"cell": {"a": 9.831, "b": 10.239, "c": 10.979}, "sites": [["La", "8l", 0, 0.2003, 0.2253], ["La", "8m", 0.2925, 0, 0.3165], ["La", "8n", 0.2667, 0.184, 0], ["Si", "2a", 0, 0, 0], ["Si", "4g", 0, 0.3823, 0], ["Si", "4j", 0.5, 0, 0.109], ["Bi", "2c", 0.5, 0.5, 0]], "relaxed_in": "r²SCAN", "starting_structure": "a calculated one from the Alexandria database"}, "values": {"log_moment_slope_with_log_volume": 0.65, "hydrostatic_bulk_modulus_GPa": 45.7}, "ground_state": {"method": "r²SCAN", "program": "dft", "energy_above_hull_meV_per_atom": 29, "magnetic_order": "ferromagnetic", "kind_of_order_is_decided_in_this_method": false}, "notes_on_the_results": {"notes": ["With 2% less and more volume (steps of 0.02 in ln V), and the shape and atoms relaxed, in the same magnetic order, the pressure changes by +0.94 and −0.88 GPa, which is a bulk modulus of 45.7 GPa. Each 1% of volume changes a by 0.39%, b by 0.33% and c by 0.28%.", "The integral of the spin density's size, which is 0.23 μB per atom, changes by −1.30% when squeezed and by +1.30% when stretched, so d ln m/d ln V is 0.65. The net moment changes by +0.002 and −0.001 μB per formula unit.", "The remaining notes are on the crystal's structure and ground state.", "The magnetic order is undecided, since the lowest states are too close to rank with confidence. DFT often gives a metal weak moments that the real one lacks, so this one's may not be real."]}, "run_times": {"this_property": ["r²SCAN relaxation in a fixed cell, 6 runs (18 atoms, 192 k-points, spin-polarised): from 92 s (3 steps) to 7.8 min (4 steps) on 16 vCPUs, summing to 22 min."]}}